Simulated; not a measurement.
{"formula": "CsCaBiCl6", "space_group": "P312", "property": "relaxed structure and formation energy", "method": {"name": "r²SCAN+rVV10", "program": "dft"}, "notes": ["A learned potential took the relaxation's first steps, and DFT finished it. No distortion of lower symmetry was looked for, except any that an order of spins or orbitals brings, so the crystal may be unstable against one.", "The values with spin–orbit coupling rest on a further run, with no atom moved. All the others leave it out. In our tests on four compounds of Pb, formation energies lay 0.12 eV per atom below measured enthalpies on average without the coupling, and 0.03 below with it.", "The hull is built from a list of measured and predicted phases of these elements, in the same method. Most of those were relaxed by a learned potential and then loosely by DFT, which in a few left the potential's cell as it was.", "Without spin–orbit coupling, which lowers free atoms of Tl, Pb, Bi and Po, the cohesive energy is too high.", "The formation energy is relative to bcc Cs, fcc Ca, rhombohedral Bi and Cl₂ molecules.", "Our list of phases has no other structure of this formula, so none was compared.", "Without spin–orbit coupling, the gap in r²SCAN+rVV10 of a compound of Pb, Bi or Po can be far wider than the real one, as it is in PbTe and Bi₂Te₃.", "With spin–orbit coupling a gap in r²SCAN+rVV10 is usually too narrow, so it needn't be nearer the real one than the gap without."], "structure": {"cell": {"a": 7.129, "c": 7.372}, "sites": [["Cs", "1a", 0, 0, 0], ["Ca", "1d", "1/3", "2/3", 0.5], ["Bi", "1f", "2/3", "1/3", 0.5], ["Cl", "6l", 0.3794, 0.0011, 0.7122]], "relaxed_in": "r²SCAN+rVV10", "before_relaxation": {"source": "a calculated one from the Alexandria database", "space_group": "P312", "cell": {"a": 7.238, "c": 7.678}, "sites": [["Cs", "1a", 0, 0, 0], ["Ca", "1d", "1/3", "2/3", 0.5], ["Bi", "1f", "2/3", "1/3", 0.5], ["Cl", "6l", 0.379, 0.0022, 0.7036]]}}, "values": {"formation_energy_eV_per_atom": -2.016, "energy_above_hull_meV_per_atom": 38, "cohesive_energy_eV_per_atom": 3.51, "band_gap_eV": 4.52, "gap_is_direct": false, "least_direct_gap_eV": 4.54, "density_g_per_cm3": 3.04, "volume_Å3_per_atom": 36.05, "magnetic_order": "none", "formation_energy_with_spin_orbit_eV_per_atom": -1.966, "band_gap_with_spin_orbit_eV": 3.34, "least_direct_gap_with_spin_orbit_eV": 3.35, "dimensions_of_bonding": 3, "is_polar": false, "nearest_neighbours_Å": {"Bi–Cl": 2.72, "Ca–Cl": 2.73, "Cs–Cl": 3.43}, "neighbours": {"Cs": "6 Cl at 3.43 Å [CsCl₆ octahedron, angles 86 to 94°]", "Ca": "6 Cl at 2.73 Å [CaCl₆ octahedron, angles 82 to 99°]", "Bi": "6 Cl at 2.72 Å [BiCl₆ octahedron, angles 82 to 99°]", "Cl": "1 Bi at 2.72 Å, 1 Ca at 2.73 Å and 1 Cs at 3.43 Å"}, "lowest_mixture_of_other_formulas": [{"formula": "Cs3Bi2Cl9", "space_group": "Pnma", "share_of_atoms": 0.389, "formation_energy_eV_per_atom": -1.798, "structure_is_from": "the Materials Project"}, {"formula": "CaCl2", "space_group": "Pbca", "share_of_atoms": 0.333, "formation_energy_eV_per_atom": -2.808, "structure_is_by_analogy": true}, {"formula": "CsBi2Cl7", "space_group": "Pnma", "share_of_atoms": 0.278, "formation_energy_eV_per_atom": -1.507, "structure_is_by_analogy": true}], "energy_above_that_mixture_meV_per_atom": 38}, "notes_on_the_results": {"notes": ["Through its 6 Cl, Ca shares edges with 3 Bi. Through its 6 Cl, Bi shares edges with 3 Ca. That count leaves out Cs.", "The CaCl₂ in the mixture lies 10 meV per atom below a measured form, which is in space group Pnnm (COD 1011280).", "The relaxed crystal is itself among the listed phases, one from Alexandria.", "No moments survive from a start with parallel spins.", "The band gap is indirect, from H to a point near k = (0.33, 0.33, 0.24). At their nearest, the two edges' k-points lie 0.22 Å⁻¹ apart. The least direct gap lies at a point near k = (0.33, 0.33, 0.25). Here k is in the reciprocal axes of the conventional cell."], "on_the_method": {"known_error": "On compounds with a large volume per atom in our tests, it missed measured formation enthalpies by 0.06 eV per atom and volumes by 1.7% on average. Its competing phases and elements may have used any of our builds. Put on one zero, their energies agreed within 0.13 meV per atom in nine of ten, but about one magnetic run in fifty ended in another state."}}, "run_times": {"relaxation_and_ground_state": ["The learned potential PET-MAD, first guess at the structure, which DFT may not use (9 atoms): 10 s on 4 vCPUs (Intel Xeon).", "r²SCAN+rVV10 single point, 2 runs (9 atoms): 6 s (3×3×3 k-mesh) and 8 s (48 k-points, spin-polarised) on 4 vCPUs.", "r²SCAN+rVV10 relaxation, 2 runs (9 atoms): 11 s (48 k-points, 8 steps) and 16 s (150 k-points, 2 steps) on 4 vCPUs (AMD EPYC 9R45).", "r²SCAN+rVV10 single point with band energies, 3 runs (9 atoms, 48 k-points): from 10 s (bands at 13 k-points) to 22 s (bands at 15 k-points) on 4 vCPUs (Intel Xeon), summing to 44 s.", "r²SCAN+rVV10+SOC single point with band energies (9 atoms, 3×3×3 k-mesh, bands at 11 k-points): 51 s on 4 vCPUs (Intel Xeon Platinum 8375C).", "r²SCAN+rVV10+SOC single point with band energies (9 atoms, 3×3×3 k-mesh, with a search for the band edges over many further k-points): 10 s on 16 vCPUs (Intel Xeon 6975P-C).", "Together these used 12 vCPU-minutes."]}}